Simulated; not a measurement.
{"material": "amorphous Zn₅₀In₃₉Sn₁₁ oxide", "nominal_atomic_percent": {"In": 16.92, "O": 56.62, "Sn": 4.77, "Zn": 21.69}, "how_its_cells_were_made": "The learned potential PET-MAD-S 1.6 cooled 6 melts of about 98 atoms (starting temperature 2800 to 3500 K) at 61 to 77 K/ps, with its pressure corrected to DFT's, to 45% of their starting temperature, and then to 300 K in a few ps. VASP, in r²SCAN+rVV10 without spin, then relaxed each glass's atoms and volume at 0 K. Springs kept the hot anions from pairing. So fast a quench leaves more disorder than a real glass has, and the composition may really crystallise or unmix.", "cell": "Number 5 of 6. One cell's values scatter about the glass's.", "atoms_in_the_cell": {"In": 18, "O": 57, "Sn": 4, "Zn": 22}, "structure": {"method": "A learned potential's quench, last relaxed in r²SCAN+rVV10 by our DFT code.", "cubic_cell_side_angstrom": 10.848, "positions_angstrom": {"In": [[9.04, 3.26, 6.55], [2.85, 6.23, 1.28], [0.34, 0.34, 3.22], [5.3, 5.57, 6.61], [5.29, 9.28, 7.09], [3.08, 10.64, 5.07], [1.91, 9.02, 7.69], [5.97, 1.95, 5.39], [6.92, 10.64, 0.04], [8.69, 10.52, 5.39], [9.02, 5.69, 3.98], [0.96, 9.27, 0.34], [3.69, 7.27, 4.45], [2.16, 2.13, 0.85], [3.97, 0.38, 10.04], [1.19, 5.26, 6.09], [5.96, 7.95, 1.71], [9.03, 9.13, 1.9]], "O": [[3.53, 8.77, 5.97], [1.76, 4.68, 4.05], [4.27, 1.93, 1.1], [8.04, 5.61, 10.76], [3.71, 9.48, 8.71], [2.25, 4.29, 0.72], [4.99, 9.93, 0.46], [2.69, 2.21, 5.87], [2.96, 2.11, 9.25], [10.34, 0.91, 5.05], [9.83, 9.44, 3.82], [5.61, 6.29, 4.61], [6.78, 9.76, 8.56], [5.24, 4.11, 10.1], [5.72, 7.26, 7.64], [10.71, 6.72, 4.89], [0.27, 2.59, 10.77], [3.32, 5.68, 5.93], [4.92, 3.35, 4.13], [7.87, 7.15, 2.72], [7.36, 1.08, 3.95], [7.99, 3.88, 8.31], [10.0, 5.26, 7.24], [10.49, 10.64, 1.3], [9.98, 4.9, 2.29], [7.84, 1.59, 0.94], [1.87, 4.38, 8.12], [5.34, 3.49, 6.99], [7.08, 9.74, 2.05], [5.01, 0.66, 6.89], [6.0, 1.41, 9.65], [8.56, 9.4, 10.59], [6.76, 9.48, 5.33], [1.88, 1.92, 2.96], [0.06, 3.44, 5.53], [7.8, 1.47, 6.56], [1.95, 9.85, 3.46], [10.74, 5.58, 10.15], [10.48, 2.05, 7.86], [2.33, 0.06, 0.53], [0.95, 7.18, 7.34], [6.8, 3.82, 2.01], [3.1, 6.28, 9.87], [1.68, 10.74, 6.6], [4.93, 6.02, 1.78], [4.7, 8.76, 3.19], [8.18, 3.8, 4.56], [8.14, 6.61, 5.67], [2.77, 8.27, 0.68], [5.9, 7.45, 10.54], [8.81, 7.28, 8.51], [10.63, 7.8, 1.51], [4.65, 0.65, 4.12], [9.55, 9.3, 6.9], [0.52, 9.27, 9.21], [10.04, 2.2, 2.59], [2.23, 7.07, 3.07]], "Sn": [[0.79, 1.68, 6.32], [9.07, 5.36, 9.07], [9.76, 7.31, 6.64], [8.11, 2.58, 2.86]], "Zn": [[6.98, 7.71, 4.62], [3.39, 9.68, 1.93], [9.46, 9.3, 8.89], [6.07, 10.3, 3.59], [5.95, 2.72, 0.59], [1.38, 6.13, 8.99], [7.03, 7.87, 9.05], [0.59, 8.0, 3.48], [9.75, 1.47, 0.61], [4.08, 8.02, 9.99], [0.94, 2.93, 8.97], [6.81, 0.73, 7.99], [0.48, 3.43, 3.49], [5.71, 4.9, 3.2], [6.11, 5.54, 0.16], [3.78, 2.16, 7.49], [3.23, 3.87, 4.85], [9.34, 6.37, 1.1], [3.34, 4.3, 9.66], [3.95, 2.03, 2.97], [6.26, 3.26, 8.74], [0.27, 4.38, 0.81]]}}, "density": {"method": "The volume that VASP's r²SCAN+rVV10 gave after the learned potential's quench.", "known_error": "It was 4% from the measured density (root mean square) in 45 oxide glasses and dense films.", "g_per_cm3": 6.36}, "thermal_conductivity": {"method": "Calculated by the harmonic theory of Allen and Feldman, in r²SCAN+rVV10 without spin, by our plane-wave PAW DFT code. That relaxed the cell's atoms again at its volume, to 0.003 eV/Å, and found its force constants by perturbation theory, at 500 eV and Γ. They were interpolated to 4×4×4 wavevectors. The long-ranged forces of the Born charges are left out in this cell, where the filled and empty levels at that k-point, which may be a defect's, lie within 0.5 eV, and the levels there are smeared by 0.05 eV. A mode's diffusivity sums its couplings to the others by the heat flux, and we gave that sum's delta function a Gaussian's standard deviation of 0.92 meV, which is four spacings of the lower half of the modes. The modes have Bose–Einstein statistics, and the structure is frozen at every temperature. Anharmonicity, the long free paths of sound waves, any electrons' heat and a film's interfaces are left out.", "known_error": "It usually reads low, and it failed its check on films. For about 55 bulk oxide glasses at room temperature, it gave a median 0.8 of the measured value, and 0.65 to 1.1 for eight in ten. About a quarter of those were measured as diffusivities, which we multiplied by our own heat capacities. For 19 oxide and nitride films the median was 0.8 too, but that range was 0.5 to 1.6, and it predicted the changes between one laboratory's films no better than assuming none. In–Zn and In–Ga–Zn oxides read 0.45 to 0.75, and no oxide of Hf or Zr could be checked. Other temperatures are nearly unchecked, and the cold values can be much lower still, as Si₃N₄'s was at 100 K.", "at_300_k_w_per_m_k": 0.759, "along_x_y_and_z_at_300_k_w_per_m_k": [0.754, 0.787, 0.736], "by_temperature_w_per_m_k": {"100 K": 0.455, "150 K": 0.583, "200 K": 0.667, "250 K": 0.722, "300 K": 0.759, "400 K": 0.803, "500 K": 0.826, "600 K": 0.839}}, "run_times": ["r²SCAN+rVV10 relaxation, perturbation theory and Allen–Feldman sums in our DFT code (101 atoms): 459 s on 16 vCPUs (AMD EPYC)."]}